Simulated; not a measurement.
{"reaction": "HfCl3(acac) → HfCl3 + acac", "what": "Loss of acac from (acetylacetonato)trichlorohafnium as a radical, in the gas", "ligands": {"acac": "acetylacetonato"}, "about": "Each species is calculated as one uncharged molecule in vacuum, in its lowest form found, whatever its form in a real solid, liquid or vapour. Molecules are chosen to fill series, and some have never been made.", "series": ["Loss of acac from MCl3(acac) as a radical, in the gas", "Loss of X from HfCl3X as a radical, in the gas"], "method": {"program": "The DFT code, in Gaussian basis sets, with all electrons and scalar relativity (X2C).", "structures": "Shapes, conformers and spins were searched with the learned potential OrbMol-v2. The lowest few of each spin were then relaxed in PBE0-D3(BJ), which also gave the harmonic vibrations. That used x2c-TZVPPall on C and H, and the energies' basis on other atoms.", "energies": "Single points on those structures, each with a search for lower electronic states, in x2c-TZVPPall (quadruple zeta from K on) with added diffuse functions, and with no counterpoise correction. Open shells are unrestricted, and so is a singlet where that lowers it. Each species has the spin that is lowest in ωB97M-V, which is the main method. ωB97M(2) is a double hybrid. Its second-order term can fail badly for a partly filled d shell, above all in the first row.", "CCSD(T)": "On restricted Hartree–Fock orbitals, in x2c-TZVPPall, plus MP2's change on going to x2c-QZVPPall with added diffuse functions. Hf to Hg instead have cc-pwCVTZ-PP and cc-pwCVQZ-PP, with core potentials. The valence is correlated, with any shells just under it, and the rest is frozen. It isn't extrapolated to a complete basis.", "thermal_terms": "An ideal gas at 1 bar, of rigid rotors with PBE0-D3(BJ)'s unscaled harmonic vibrations. The entropy of modes under about 100 cm⁻¹ is damped by Grimme's formula. Only one conformer counts, so entropies and free energies of floppy molecules are rough. All the methods share these terms, and the spin–orbit shift.", "charges_and_bond_orders": "Intrinsic charges and spin populations come from the DFT code's own form of intrinsic atomic orbitals, and bond orders are Wiberg–Mayer indices in similar orbitals.", "spin_orbit_coupling": "Its shift is that of self-consistent two-component PBE0, in a triple-zeta basis with spin–orbit core potentials on heavy atoms. A light degenerate radical has its first-order lowering instead, and a free F, Cl or Br atom has its hydride's shift plus that lowering (an atom's from the DFT code's built-in PBE atom)."}, "check_against_measurements": "This reaction counts as unchecked, as the check had too few cases like it. On 30 measured transition metals' bond enthalpies (nearly all to F, Cl or methyl, and none of them to Zr or Hf), ωB97M-V is off by a mean of 18 kJ/mol (4.8%), and passes the marks that were set beforehand.", "check_of_the_search": "Of 139 random reactions that were searched again, with 2.5 times the effort and other random starts, 0 of 263 species and 2 of 32 saddles came out over 4 kJ/mol lower. The largest fall in a barrier was 41 kJ/mol (13%). The reaction enthalpies moved by a mean of 0.1 kJ/mol (0.04%). That leaves out 1 whose repeat hadn't ended.", "products_less_reactants": {"enthalpy_at_298_K_kJ_per_mol": {"ωB97M-V": 530.7, "PBE0-D3(BJ)": 519.2, "r²SCAN-D4": 522.0, "ωB97M(2)": 536.6, "CCSD(T)": 537.3}, "agreement": "The 5 values agree on its sign. They span 18 kJ/mol, or 3% of ωB97M-V's.", "its_parts_kJ_per_mol": {"ωB97M-V electronic energy": 542.2, "spin–orbit shift": -1.0, "PBE0-D3(BJ) zero-point energy": -11.8, "heating to 298 K": 1.4}, "PBE0-D3(BJ)_entropy_at_298_K_J_per_mol_K": 204, "ωB97M-V_Gibbs_energy_at_1_bar_kJ_per_mol": {"298 K": 470, "500 K": 428, "700 K": 387}, "D3(BJ)_dispersion's_part_of_PBE0's_value_kJ_per_mol": 16.6}, "the_broken_bond_in_PBE0-D3(BJ)": {"ligand": "acac", "binds": "by 2 of its 2 possible donor atoms", "distances_Å": {"Hf–O": [2.047, 2.115]}, "sum_of_those_bonds'_orders": 1.14, "ligand's_intrinsic_charge_e": -0.27, "ligand's_Bader_charge_e": -0.63, "electronic_energy_to_part_the_unrelaxed_fragments_kJ_per_mol": 643, "their_relaxation_afterwards_kJ_per_mol": {"the rest": -56, "the ligand": -57}}, "ceilings_on_the_rate": {"method": "A rough ceiling, as no path was searched: the equilibrium constant, times the rate at which the two products would rejoin if every collision of hard spheres 5 Å across did so, and at most kT/h. A barrier to rejoining, a change of spin or the need to line up makes the real rate lower, perhaps by powers of ten. It's the forward rate alone, in the high-pressure limit, so a small molecule at a reactor's pressure can be far slower, and a surface far faster. The rates aren't checked against measurements, and an error of 10 kJ/mol changes one 8-fold at 300 °C. The methods share their entropies, whose error can be tenfold too, and isn't in the spread.", "200 °C": {"log10_of_the_rate_per_s": {"ωB97M-V": -38.2, "PBE0-D3(BJ)": -36.9, "r²SCAN-D4": -37.2, "ωB97M(2)": -38.8, "CCSD(T)": -38.9}, "spread_across_methods_in_powers_of_ten": 2.0, "in_ωB97M-V": {"set_by": "the products' parting", "ΔH_kJ_per_mol": 529, "log10_of_the_prefactor_of_exp(−ΔH/RT)_per_s": 20.2}}, "300 °C": {"log10_of_the_rate_per_s": {"ωB97M-V": -28.0, "PBE0-D3(BJ)": -27.0, "r²SCAN-D4": -27.2, "ωB97M(2)": -28.5, "CCSD(T)": -28.6}, "spread_across_methods_in_powers_of_ten": 1.6, "in_ωB97M-V": {"set_by": "the products' parting", "ΔH_kJ_per_mol": 528, "log10_of_the_prefactor_of_exp(−ΔH/RT)_per_s": 20.1}}, "400 °C": {"log10_of_the_rate_per_s": {"ωB97M-V": -20.9, "PBE0-D3(BJ)": -20.0, "r²SCAN-D4": -20.2, "ωB97M(2)": -21.3, "CCSD(T)": -21.4}, "spread_across_methods_in_powers_of_ten": 1.4, "in_ωB97M-V": {"set_by": "the products' parting", "ΔH_kJ_per_mol": 527, "log10_of_the_prefactor_of_exp(−ΔH/RT)_per_s": 20.0}}}, "species": [{"species": "HfCl3(acac)", "name": "(acetylacetonato)trichlorohafnium", "formula": "C5H7Cl3HfO2", "spin": "singlet", "starts_relaxed": {"by the learned potential": 24, "by DFT, until clearly higher": 2}, "in_PBE0-D3(BJ)": {"bonds_to_the_centre": [{"ligand": "Cl", "count": 1, "distances_Å": {"Hf–Cl": 2.358}, "bond_order": 0.95, "relaxed_force_constant_N_per_m": 214, "ligand's_intrinsic_charge_e": -0.38}, {"ligand": "Cl", "count": 2, "distances_Å": {"Hf–Cl": 2.334}, "bond_order": 1.0, "relaxed_force_constant_N_per_m": 220, "ligand's_intrinsic_charge_e": -0.36}, {"ligand": "acac", "count": 1, "binds": "by 2 of its 2 possible donor atoms", "distances_Å": {"Hf–O": [2.047, 2.115]}, "sum_of_those_bonds'_orders": 1.14, "ligand's_intrinsic_charge_e": -0.27}], "angles_degrees": {"Cl–Hf–Cl": [99, 116], "Cl–Hf–O": [88, 89, 121, 165], "O–Hf–O": [78]}, "centre's_charge_e": {"intrinsic": 1.37, "Bader": 2.57}, "dipole_moment_D": 7.97, "highest_filled_level_eV": -8.03, "orbital_gap_eV": 5.37, "zero_point_energy_kJ_per_mol": 305.8, "entropy_at_298_K_J_per_mol_K": 516, "strongest_harmonic_infrared_bands_[cm⁻¹,km/mol]": [[376, 98], [1385, 106], [1415, 142], [1589, 563], [1647, 673]], "atoms_Å": "Hf 0.000 0.000 0.000; Cl 0.390 1.039 2.080; Cl -2.104 -0.910 0.440; Cl 0.034 1.894 -1.364; C 0.510 -2.651 -3.533; C 0.876 -2.080 -2.208; O 0.100 -1.196 -1.741; C 2.023 -2.511 -1.529; C 2.383 -1.995 -0.297; C 3.602 -2.461 0.417; O 1.703 -1.091 0.315; H 1.216 -3.405 -3.871; H -0.490 -3.084 -3.467; H 0.457 -1.841 -4.264; H 2.645 -3.269 -1.980; H 3.314 -2.854 1.395; H 4.255 -1.605 0.601; H 4.142 -3.222 -0.140"}}, {"species": "HfCl3", "name": "hafnium trichloride", "formula": "Cl3Hf", "spin": "doublet", "⟨S²⟩_in_ωB97M-V": 0.751, "starts_relaxed": {"by the learned potential": 16, "by DFT, until clearly higher": 5}, "in_PBE0-D3(BJ)": {"bonds_to_the_centre": [{"ligand": "Cl", "count": 3, "distances_Å": {"Hf–Cl": 2.307}, "bond_order": 1.06, "relaxed_force_constant_N_per_m": 251, "ligand's_intrinsic_charge_e": -0.33}], "angles_degrees": {"Cl–Hf–Cl": [120]}, "centre's_charge_e": {"intrinsic": 1.0, "Bader": 1.93}, "centre's_intrinsic_spin_population": 1.05, "dipole_moment_D": 0.0, "highest_filled_level_eV": -6.13, "orbital_gap_eV": 3.63, "zero_point_energy_kJ_per_mol": 8.3, "entropy_at_298_K_J_per_mol_K": 347, "strongest_harmonic_infrared_bands_[cm⁻¹,km/mol]": [[393, 173]], "atoms_Å": "Hf 0.000 0.000 0.000; Cl 0.525 -2.243 0.124; Cl -2.089 0.659 -0.722; Cl 1.567 1.585 0.594"}}, {"species": "acac", "name": "the neutral radical of the acetylacetonato ligand", "formula": "C5H7O2", "smiles": "CC(=O)C=C(C)[O]", "spin": "doublet", "⟨S²⟩_in_ωB97M-V": 0.77}], "run_times": ["search over shapes, conformers and spins, with the learned potential OrbMol-v2, 3 runs (4 to 18 atoms): 13 to 104 s each on 4 vCPUs (AMD EPYC).", "PBE0-D3(BJ) relaxations and vibrations, in the DFT code (18 atoms): 1,008 s on 8 vCPUs (AMD EPYC).", "single points in four functionals, with PBE0's charges and bond orders, in the DFT code (18 atoms): 217 s on 8 vCPUs (AMD EPYC).", "PBE0-D3(BJ) relaxations and vibrations, in the DFT code, 2 runs (4 to 14 atoms): 62 to 500 s each on 4 vCPUs (AMD EPYC).", "single points in four functionals, with PBE0's charges and bond orders, in the DFT code, 2 runs (4 to 14 atoms): 60 to 69 s each on 4 vCPUs (AMD EPYC).", "PBE0 single points without and with spin–orbit coupling, in the DFT code (18 atoms): 40 s on 8 vCPUs (AMD EPYC).", "CCSD(T) in a triple-zeta basis, and MP2 in a quadruple-zeta one, in the DFT code (18 atoms): 28 s on one H200.", "PBE0 single points without and with spin–orbit coupling, in the DFT code, 2 runs (4 to 14 atoms): 28 to 97 s each on 4 vCPUs (AMD EPYC).", "CCSD(T) in a triple-zeta basis, and MP2 in a quadruple-zeta one, in the DFT code (4 atoms): 118 s on 8 vCPUs (AMD EPYC).", "CCSD(T) in a triple-zeta basis, and MP2 in a quadruple-zeta one, in the DFT code (14 atoms): 330 s on 16 vCPUs (AMD EPYC).", "PBE0-D3(BJ) single points of the two unrelaxed fragments, in the DFT code (4 atoms): 20 s on 8 vCPUs (AMD EPYC)."]}